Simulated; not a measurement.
{"step": "CH3CH2CH* → CH3CH2C* + H*", "face": "ZrSi₂(021)", "about": "Part of a network of reactions for the thermal atomic layer deposition of ZrSi2 on itself. The slab was cut from the crystal at rev-vdW-DF2's lattice (a = 3.698, b = 14.789, c = 3.674 Å), and is 8.9 Å thick, with its lowest 56% of atoms held and Si outermost. In rev-vdW-DF2 it had the lowest surface energy, by only 2.8%, of 36 endings of 9 low-index faces that aren't polar, each in its smallest cell, at chemical potentials midway between those of the film's equilibria with its two neighbouring solids. In rev-vdW-DF2's tests of this slab with Cl, CO and an adatom, a finer k-mesh than the energies' moved an energy of adsorption by up to 0.02 eV (1.3%), a wider cell (where the site was the same) by 0.03 eV (2.3%), and more held layers by 0.10 eV (7.1%), where the percentages are of those energies' mean size. By rev-vdW-DF2's static energies this ending would take up more Si even at the film's Si-poor limit, so a lone fragment here binds to a face that would probably be partly covered.", "method": "Plane-wave PAW DFT in our DFT code. rev-vdW-DF2 made the structures and vibrations, from starts that learned potentials proposed, and r²SCAN+rVV10, optB88-vdW and RPBE are single points on those structures. optB88-vdW is close kin to rev-vdW-DF2, so their agreement shows little, and RPBE has no dispersion, so it binds large fragments too weakly. A star marks what is adsorbed. Each fragment is alone in its cell on a clean face, where a film that grows is crowded and rough. Energies are electronic, with no zero-point energy unless they say so. The slab is Zr18Si36, with its lowest 30 atoms held, in a cell of 0.92 nm² by 27.5 Å, with a dipole correction. Its k-mesh is 2×2 shifted for structures and 3×3 for energies, which are extrapolated from a Gaussian smearing of 0.2 eV. Each energy had a search for lower electronic states. rev-vdW-DF2's also tested for a magnet, and the other methods have spin only where it found one. Wavenumbers are with the slab held still, so by the reduced mass the stretch of a bond to one of its atoms is too low, by up to about half where that atom is much the lighter. Reactants and products are each at their lowest found, and apart, from runs that aren't among those timed here. Atoms count as bonded within 1.22 times the sum of their covalent radii plus 0.1 Å, and hollows of different stacking aren't told apart.", "search": "The learned potential PET-MAD began 18 scans and 40 guesses with the bonds half made, and refined the lowest, which it also tried at 24 other places. Another learned potential climbed from 32 copies of the lowest tops. DFT tried 2 of the lowest paths, and a lower one may exist. Moves between sites and conformers are taken to be faster than the step. One calculator jumped between all these structures, which is the likely cause of any warning on its trajectory's energy.", "known_errors": ["Against 15 barriers of small molecules on Ru, Rh, Ir and NiAl, derived from measurements (three are those of functionals that match molecular beams, one of them RPBE), the mean absolute error was 0.41 eV (46% of the mean size) in rev-vdW-DF2, 0.50 (55%) in r²SCAN+rVV10, 0.35 (39%) in optB88-vdW and 0.16 (18%) in RPBE. On average rev-vdW-DF2 put the 7 from the gas 0.56 eV (77%) too low, the 5 splittings on the surface 0.29 eV (31%) too low and the 3 recombinations 0.28 eV (22%) too high. In rev-vdW-DF2, 29 differences between them of over 0.2 eV (0.87 on average) were 58% off, and 86% had the right sign. So rev-vdW-DF2 missed our pass mark (0.2 eV and 25%, with differences under 50% off and 85% right in sign). RPBE met it. Trends between faces are barely tested. No measured case had a halogen, a precursor or a large ligand, or was on Mo or a silicide.", "A random 162 steps were searched again on PET-MAD alone, about three times as hard and from another seed. In rev-vdW-DF2 its top was over 0.1 eV lower (about 14% of a typical barrier) in 24, and that much higher in 11. Only 10 of the lower ones were converged saddles that lead to the products, and those were at most 0.5 eV lower.", "As a test of the program alone, VASP made r²SCAN+rVV10 single points on the same structures for 1099 steps of smaller fragments without spin. Its barriers differed from our DFT code's by a mean 0.004 eV (0.6% of their mean size), and by at most 0.03."], "outcome": "The top is a saddle that was converged on DFT's forces, with a negative curvature along its mode. DFT relaxations from its two sides gave the structures before and after it. Those could stop at 0.05 eV/Å, so either may be a shelf and no true minimum.", "top_above_the_reactants_eV": {"rev-vdW-DF2": 0.71, "r²SCAN+rVV10": 0.82, "optB88-vdW": 0.78, "RPBE": 0.86, "range": "0.15 eV, 19% of their mean size (0.11 eV without RPBE)"}, "reaction_energy_eV": {"rev-vdW-DF2": -0.31, "r²SCAN+rVV10": -0.38, "optB88-vdW": -0.25, "RPBE": -0.18, "range": "0.20 eV, 71% of their mean size (0.13 eV without RPBE)", "signs": "agree"}, "rates": {"about": "By transition-state theory, at kT/h over the highest in free energy of the top and the two sides, with no tunnelling, diffusion or count of equivalent paths. Where two fragments meet, a constant is per site, and is to be multiplied by both coverages. The adsorbate's atoms vibrate harmonically on a rigid slab, with imaginary modes and those under 50 cm⁻¹ raised to that, which understates the entropy of what is loosely bound.", "°C": [200, 300, 400], "forward": {"rev-vdW-DF2_zero_point_change_to_the_top_eV": -0.14, "rev-vdW-DF2_prefactor_over_the_top_at_300_°C_per_s": "3.9e+12", "log10_rate_constant_per_s": {"rev-vdW-DF2": [6.5, 7.6, 8.4], "r²SCAN+rVV10": [5.3, 6.6, 7.5], "optB88-vdW": [5.7, 7.0, 7.8], "RPBE": [4.9, 6.3, 7.3], "range": [1.6, 1.3, 1.1], "range_without_RPBE": [1.2, 1.0, 0.9]}}, "backward": {"rev-vdW-DF2_zero_point_change_to_the_top_eV": -0.04, "rev-vdW-DF2_prefactor_over_the_top_at_300_°C_per_s": "6.6e+12", "log10_rate_constant_per_s": {"rev-vdW-DF2": [2.3, 4.2, 5.5], "r²SCAN+rVV10": [0.4, 2.6, 4.1], "optB88-vdW": [2.2, 4.1, 5.4], "RPBE": [2.1, 4.0, 5.3], "range": [1.9, 1.6, 1.4], "range_without_RPBE": [1.9, 1.6, 1.4]}}}, "in_rev-vdW-DF2": {"apart": {"CH3CH2CH*": "C to 1 Si and 1 Zr", "CH3CH2C*": "C to 2 Si and 2 Zr", "H*": "H to 1 Si and 1 Zr"}, "along_the_path": {"before": {"eV_against_the_top_on_the_structures_mesh": -0.55, "parting_C1–H2_Å": 1.14, "bonded": "C to 1 Si and 2 Zr; H to 1 Zr"}, "top": {"eV_against_the_top_on_the_structures_mesh": 0.0, "parting_C1–H2_Å": 1.63, "bonded": "C to 1 Si and 2 Zr; H to 1 Si and 1 Zr"}, "after": {"eV_against_the_top_on_the_structures_mesh": -0.47, "parting_C1–H2_Å": 2.66, "bonded": "C to 1 Si and 2 Zr; H to 1 Si and 1 Zr"}}, "at_the_top": {"bonds_to_the_slab_Å": {"C1–Si(s)": [1.87], "C1–Zr(s)": [2.39, 2.39], "H2–Si(s)": [1.89], "H2–Zr(s)": [1.97]}, "own_bonds_Å": {"C1–C3": 1.53, "C3–H4": 1.11, "C3–H5": 1.1, "C3–C6": 1.53, "C6–H7": 1.1, "C6–H8": 1.1, "C6–H9": 1.1}, "bader_charge_e": -1.45, "bader_charges_e": {"C1": -1.31, "H2": -0.2, "C3": 0.07, "H4": -0.0, "H5": -0.01, "C6": 0.03, "H7": -0.01, "H8": -0.0, "H9": -0.01}, "work_function_eV": {"clean": 4.95, "with_it": 4.61}, "d_band_centre_of_the_bonded_atoms_when_clean_eV": 1.31, "largest_move_of_a_slab_atom_Å": 0.15, "wavenumbers_cm-1": "1073i 59 86 171 202 258 323 482 512 760 786 894 1027 1041 1058 1238 1273 1354 1417 1437 1440 1517 2890 2920 2925 2989 3002", "structure_Å": "C1 0.00 0.00 0.55; H2 1.61 0.14 0.35; C3 0.19 -0.40 2.01; H4 1.04 -1.10 2.07; H5 -0.69 -0.96 2.36; C6 0.45 0.79 2.94; H7 -0.41 1.49 2.94; H8 0.61 0.45 3.97; H9 1.33 1.36 2.61; Zr(s) -0.90 -1.57 -1.01; Zr(s) 1.08 1.39 -1.07; Si(s) -1.48 1.04 0.08; Si(s) 3.28 -0.12 -0.48"}}, "run_times": ["a search for a fragment's poses with the learned potential PET-MAD (63 atoms): 327 s on 16 vCPUs (Intel Xeon).", "a search for a step's saddles with the learned potential PET-MAD (63 atoms): 588 s on 16 vCPUs (Intel Xeon).", "rev-vdW-DF2 search for a saddle and its ends in our DFT code, with the learned potential PET-MAD choosing the steps (63 atoms): 2,387 s on 16 vCPUs (Intel Xeon).", "rev-vdW-DF2 relaxation of a slab in our DFT code (54 atoms): 18 s on 16 vCPUs (AMD EPYC).", "rev-vdW-DF2 single point on a slab in our DFT code, with a search for lower electronic states, 3 runs (54 to 63 atoms): 10 to 330 s each on 16 vCPUs (AMD EPYC, Intel Xeon).", "r²SCAN+rVV10 single point on a slab in our DFT code, with a search for lower electronic states, 2 runs (54 to 63 atoms): 82 to 227 s each on 16 vCPUs (AMD EPYC, Intel Xeon).", "optB88-vdW single point on a slab in our DFT code, with a search for lower electronic states, 2 runs (54 to 63 atoms): 24 to 75 s each on 16 vCPUs (AMD EPYC, Intel Xeon).", "RPBE single point on a slab in our DFT code, with a search for lower electronic states, 2 runs (54 to 63 atoms): 25 to 42 s each on 16 vCPUs (AMD EPYC, Intel Xeon).", "searches for saddles and their ends with a learned potential, and not DFT (63 atoms): 24 s on one shared H100.", "rev-vdW-DF2 force constants of an adsorbate by finite differences in our DFT code, 2 runs (63 atoms): 392 to 832 s each on 16 vCPUs (Intel Xeon)."]}